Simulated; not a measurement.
{"formula": "C14H14O5", "space_group": "P-1", "property": "spin–orbit splittings at the band edges", "method": {"name": "r²SCAN with spin–orbit coupling", "program": "dft", "known_error": "In our tests on 11 semiconductors with no atom heavier than tellurium, r²SCAN's split-off energies were typically 5% under the measured ones (in Carrier and Wei, arXiv:cond-mat/0403409), while its gaps are usually too narrow, and its spin splittings have had only one test against measurement (Sakano et al., arXiv:1205.3005)."}, "notes": ["The bands, and so the gap, were made self-consistent with spin–orbit coupling, with no atom moved.", "The crystal has an inversion, which with time reversal keeps every level twofold, so no band's spins are split.", "Coordinates of k are in the reciprocal axes of the conventional cell.", "The remaining notes are on the crystal's structure and ground state.", "In a crystal of molecules, the gap in r²SCAN+rVV10 was typically 35 to 45% narrower than by G₀W₀ in our tests."], "structure": {"cell": {"a": 6.847, "b": 9.345, "c": 9.947, "alpha": 64.51, "beta": 80.52, "gamma": 85.93}, "sites": [["C", "2i", -0.0055, 0.2563, 0.4876], ["C", "2i", 0.0577, 0.7348, 0.9166], ["C", "2i", 0.1134, 0.3917, 0.3569], ["C", "2i", 0.1245, 0.1122, 0.5605], ["C", "2i", 0.2196, 0.6391, 0.9159], ["C", "2i", 0.2628, 0.7851, 0.039], ["C", "2i", 0.2922, 0.4339, 0.4064], ["C", "2i", 0.3005, 0.8687, 0.1198], ["C", "2i", 0.3027, 0.1566, 0.6057], ["C", "2i", 0.3511, 0.6713, 0.9935], ["C", "2i", 0.3658, 0.2241, 0.8009], ["C", "2i", 0.4227, 0.2888, 0.4741], ["C", "2i", 0.4366, 0.986, 0.2573], ["C", "2i", 0.4539, 0.8698, 0.1929], ["H", "2i", 0.0191, 0.4959, 0.3105], ["H", "2i", 0.074, 0.7034, 0.4272], ["H", "2i", 0.0798, 0.2478, 0.1279], ["H", "2i", 0.0414, 0.0198, 0.6596], ["H", "2i", 0.1258, 0.7796, 0.5514], ["H", "2i", 0.1671, 0.3555, 0.2662], ["H", "2i", 0.1814, 0.0632, 0.4799], ["H", "2i", 0.1817, 0.9509, 0.1245], ["H", "2i", 0.2382, 0.5556, 0.8662], ["H", "2i", 0.2423, 0.4801, 0.4905], ["H", "2i", 0.38, 0.5265, 0.3109], ["H", "2i", 0.4506, 0.6819, 0.4882], ["H", "2i", 0.4956, 0.6225, 0.0145], ["H", "2i", 0.48, 0.2429, 0.3908], ["O", "2i", 0.0805, 0.8234, 0.9879], ["O", "2i", 0.2313, 0.2061, 0.7231], ["O", "2i", 0.3083, 0.0866, 0.2392], ["O", "2i", 0.324, 0.3108, 0.8638], ["O", "2i", 0.4208, 0.016, 0.6629]], "relaxed_in": "r²SCAN+rVV10", "starting_structure": "a measured one from the Crystallography Open Database"}, "values": {"r²SCAN_gap_without_the_coupling_eV": 2.25, "r²SCAN_gap_with_the_coupling_eV": 2.25, "valence_top_at": "near k = (0.5, 0, 0.17)", "conduction_bottom_at": "zone-boundary point k = (0.5, 0, 0.5)", "valence_spin_splitting_meV": 0, "valence_spin_splitting_coefficient_α_eV_Å": 0, "conduction_spin_splitting_meV": 0, "conduction_spin_splitting_coefficient_α_eV_Å": 0}, "ground_state": {"method": "r²SCAN+rVV10", "program": "dft", "energy_above_hull_meV_per_atom": 214, "magnetic_order": "none"}, "notes_on_the_results": {"notes": ["Without the coupling, neither edge is a threefold level that lies clear of the other bands, so no split-off energy is given.", "The remaining notes are on the crystal's structure and ground state.", "Its volume ends 8% smaller than in the measured structure from which it began. The calculation leaves out thermal and zero-point expansion."]}, "run_times": {"this_property": ["r²SCAN single point, 2 runs (66 atoms): 12 s (24 k-points) and 13 s (80 k-points) on 16 vCPUs.", "r²SCAN single point with band energies, 3 runs (66 atoms, 24 k-points): from 12 s (bands at 76 k-points) to 23 s (bands at 46 k-points) on 16 vCPUs, summing to 48 s.", "r²SCAN+SOC single point with band energies (66 atoms, 24 k-points, with a search for the band edges over many further k-points): 25 s on 16 vCPUs (AMD EPYC).", "Together these used 26 vCPU-minutes."]}}